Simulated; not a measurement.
{"formula": "V2Pd8Sb", "space_group": "C2/m", "property": "plasma frequency and Fermi velocity", "method": {"name": "r²SCAN", "program": "The DFT code and BoltzTraP2 26.3.1", "known_error": "In our tests on 28 metals, its plasma frequencies missed the measured ones by 13% in the median and were mostly too high, most of all in the magnets Fe and FeSn, at 1.7 and 2.6 times the measured."}, "notes": ["BoltzTraP2 interpolated the bands from 7526 irreducible k-points. The sums over the Fermi surface are at 300 K, without spin–orbit coupling. The plasma frequency is Drude's, unscreened. All electrons are taken to have one mean free path λ, which isn't calculated. Correlations that make electrons heavier are left out.", "These are the figures of the magnetic order that is given, and can change much with that order.", "The remaining notes are on the crystal's structure and ground state.", "A non-collinear magnetic order, of which none was calculated, may be lower.", "r²SCAN can give a metal moments that are too large, or that the real one lacks, and can choose the wrong order."], "caution": "The crystal's structure or ground state is in some doubt; see the notes after the results.", "structure": {"cell": {"a": 14.113, "b": 3.986, "c": 6.144, "beta": 103.92}, "sites": [["V", "4i", 0.2758, 0, 0.356], ["Pd", "4i", 0.0975, 0, 0.463], ["Pd", "4i", 0.1812, 0, 0.918], ["Pd", "4i", 0.3501, 0, 0.7915], ["Pd", "4i", 0.4546, 0, 0.2672], ["Sb", "2a", 0, 0, 0]], "relaxed_in": "r²SCAN", "starting_structure": "a calculated one from the Alexandria database"}, "values": {"plasma_frequency_eV": 2.1, "rms_fermi_velocity_1e5_m_per_s": 2.04, "resistivity_times_mean_free_path_1e-16_ohm_m2": 24.9, "lowest_plasma_frequency_eV": 1.98, "highest_plasma_frequency_eV": 2.22, "resistivity_times_mean_free_path_along_best_axis_1e-16_ohm_m2": 22.7, "resistivity_times_mean_free_path_along_worst_axis_1e-16_ohm_m2": 27.9}, "ground_state": {"method": "r²SCAN", "program": "dft", "energy_above_hull_meV_per_atom": 41, "magnetic_order": "antiferromagnetic"}, "notes_on_the_results": {"notes": ["The plasma frequency is 2.22 eV along b, 2.10 at 23° from [10−1] and 1.98 at 21° from [101], with a root mean square of 2.10. On their own k-mesh, these sums have 0.62 states per eV and atom at the Fermi level.", "The resistivity times λ is 22.7 × 10⁻¹⁶ Ω m² along b, 24.6 at 26° from [10−1] and 27.9 at 18° from [101], with a harmonic mean of 24.9.", "The remaining notes are on the crystal's structure and ground state.", "In its magnetic order, a distortion shifts atoms by up to 0.01 Å, which is averaged out in the structure that is given."]}, "run_times": {"this_property": ["r²SCAN single point with band energies, 55 runs (22 atoms, 320 k-points, spin-polarised): from 95 s (bands at 169 k-points) to 4.1 min (bands at 251 k-points) on 16 vCPUs, summing to 2.6 h.", "BoltzTraP2, band interpolation and Boltzmann transport, 4 runs (22 atoms, 22 bands): from 5 s (122 irreducible k-points) to 44 s (2,466 irreducible k-points) on 4 vCPUs, summing to 62 s.", "BoltzTraP2, band interpolation and Boltzmann transport (22 atoms, 22 bands, 7,526 irreducible k-points): 2.4 min on 32 vCPUs (Intel Xeon).", "Together these used 43 vCPU-hours."]}}